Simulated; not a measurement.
{"material": "amorphous Ge₃₇Sb₂₄S₃₉", "family": "selector and phase-change alloys", "design": {"base": "Ge", "second": "Sb", "second_percent": 24, "third": "S", "third_percent": 39, "fourth": null, "fourth_percent": 0}, "nominal_atomic_percent": {"Ge": 37.0, "S": 39.0, "Sb": 24.0}, "method": "One cell of this glass, which learned potentials quenched from the melt and DFT then relaxed. One cell's values scatter about the glass's. The melts were cooled under a load, which was chosen to bring six trial glasses near their measured densities. So fast a quench leaves more disorder than a real glass has, and the composition may really crystallise or unmix. VASP then calculated the cells in r²SCAN+rVV10 at one k-point, without spin. A cell counts as relaxed if no force is over 0.15 eV/Å. A learned potential proposes how the ions follow a strain or a field, and directions in which it slides are pinned. That can leave one cell's modulus a fifth too high. The moduli are Voigt's averages, an upper bound. Neighbours are counted within 0.4 Å of the sum of their covalent radii but not across four-membered rings, and their means are over the atoms. The mean bond length averages each kind of bond's median. The formation energy is from the elements' crystals and molecules, whose runs had their own cutoff and k-meshes, with no correction. The electrons' responses are plain r²SCAN's. The spectrum is of independent electrons on a finer mesh, with the empty bands raised by HSE06's shift. Tauc's line is fitted where α is 100,000 to 400,000 per cm. The index is at 1550 nm, from that spectrum alone. The index leaves out the defects' absorption, below the Tauc gap or under 0.25 eV in r²SCAN. A nearly gapless cell's index can be a fifth from the others'.", "check_against_measurements": {"summary": "Against measurements on chalcogenide films and glasses, this method's mean error, and its root-mean-square error in a change, were: density 3% low and 4% (32 cases, and 1 with no value); Young's modulus 14% low and 20% (32 cases); index 7% high and 11% (18 cases); dielectric constant κ 4% high and 24% (8 cases, and 2 with no value); Tauc gap 22% low and 29% (27 cases). Over amorphous materials of all sorts, they were 1% high and 2% for 50 bond lengths, and 1% high and 13% for 53 coordination numbers. Between like materials the Tauc gap did no better than predicting no change. There were too few cases to judge dielectric constant κ. No formation energy or thermal conductivity was compared.", "properties": {"density": {"bar": "met", "least_change_taken_as_resolved": "10%"}, "Young's modulus": {"bar": "missed, with an error in a change of 20%, against a bar of 13% and 44% for predicting no change", "least_change_taken_as_resolved": "22%"}, "refractive index": {"bar": "missed, with an error in a change of 11%, against a bar of 3.5% and 22% for predicting no change", "least_change_taken_as_resolved": "13%"}, "mean bond length": {"bar": "missed, with an error in a change of 2.7% among films, against a bar of 2% and 22% for predicting no change", "least_change_taken_as_resolved": "4%"}, "mean coordination number": {"bar": "missed, with an error in a change of 13% (15% among films), against a bar of 10% and 69% for predicting no change", "least_change_taken_as_resolved": "17%"}}, "failed": {"Tauc gap, between like materials": "an error in a change of 29%, against a bar of 9% and 24% for predicting no change"}}, "atoms_in_the_cell": {"Ge": 37, "S": 39, "Sb": 24}, "density_g_per_cm3": 4.337, "youngs_modulus_gpa": 32.462, "mean_coordination": 3.02, "mean_bond_length_angstrom": 2.481, "formation_energy_ev_per_atom": -0.087, "static_dielectric_constant": 20.465, "refractive_index": 4.053, "tauc_gap_ev": 0.615, "bulk_modulus_gpa": 23.829, "shear_modulus_gpa": 12.751, "electronic_dielectric_constant": 13.021, "hse06_gap_between_levels_at_gamma_ev": 0.748, "failures": [], "structure_from_the_learned_potential": {"cubic_cell_side_angstrom": 13.795, "positions_angstrom": {"Ge": [[2.028, 6.852, 3.292], [3.606, 3.391, 9.964], [11.829, 6.526, 2.377], [7.276, 6.093, 4.607], [2.506, 9.313, 3.01], [4.052, 9.155, 7.699], [11.412, 2.694, 5.743], [11.971, 1.986, 13.489], [9.583, 4.087, 6.815], [2.946, 10.504, 10.844], [2.017, 0.997, 12.876], [6.61, 2.3, 5.179], [8.827, 3.803, 13.211], [7.94, 12.745, 5.343], [5.54, 13.216, 8.772], [0.821, 13.784, 2.523], [4.906, 1.842, 8.564], [0.236, 3.392, 8.041], [1.667, 13.694, 8.322], [10.632, 11.632, 7.364], [5.147, 7.576, 10.515], [10.896, 1.673, 11.167], [6.532, 4.106, 0.273], [11.626, 11.628, 12.082], [12.366, 10.529, 8.803], [9.884, 6.586, 7.016], [8.796, 12.036, 9.671], [2.772, 11.693, 0.528], [1.892, 9.134, 8.936], [13.003, 5.87, 5.806], [3.124, 5.285, 8.486], [5.304, 8.016, 13.678], [5.91, 6.181, 1.385], [5.78, 10.037, 1.248], [4.121, 5.483, 2.966], [8.224, 2.95, 8.721], [11.222, 8.773, 0.436]], "S": [[8.763, 10.416, 8.016], [6.826, 7.696, 12.011], [4.901, 11.645, 13.652], [3.438, 12.766, 9.64], [0.406, 10.171, 7.596], [12.805, 4.061, 4.526], [7.67, 6.896, 2.59], [8.203, 1.016, 6.198], [3.148, 1.476, 7.163], [11.762, 8.9, 2.557], [13.449, 11.842, 2.471], [2.964, 13.049, 2.271], [11.482, 6.613, 0.017], [10.101, 13.458, 8.601], [9.558, 10.918, 11.402], [12.642, 1.752, 7.393], [6.92, 12.89, 10.507], [8.051, 7.573, 6.043], [8.726, 1.92, 12.026], [0.462, 6.188, 1.912], [11.078, 3.783, 10.162], [7.646, 4.975, 9.771], [1.382, 12.602, 12.846], [5.022, 9.786, 9.791], [3.558, 3.325, 2.686], [11.506, 7.49, 5.64], [12.84, 5.356, 7.952], [8.408, 4.134, 4.799], [12.64, 9.791, 12.85], [1.371, 6.611, 5.533], [5.108, 5.731, 5.008], [6.631, 12.862, 3.499], [9.066, 9.194, 0.16], [4.712, 9.748, 3.264], [6.15, 3.294, 7.365], [0.878, 0.628, 4.685], [11.937, 8.489, 9.613], [12.973, 12.057, 10.323], [2.005, 9.619, 0.852]], "Sb": [[8.541, 13.269, 0.348], [5.839, 11.644, 6.651], [9.579, 7.99, 9.379], [2.364, 5.244, 13.687], [10.392, 11.84, 4.676], [2.999, 7.658, 12.102], [10.536, 3.483, 1.41], [11.369, 13.236, 0.424], [11.312, 0.693, 3.832], [5.297, 6.71, 8.021], [8.834, 1.412, 2.524], [0.556, 2.24, 0.938], [0.123, 4.519, 11.994], [4.713, 13.68, 4.984], [2.263, 3.984, 6.307], [0.468, 10.502, 4.335], [8.322, 10.758, 1.94], [4.682, 1.045, 13.009], [1.28, 6.635, 9.871], [5.56, 2.108, 1.817], [2.038, 12.531, 5.688], [4.509, 3.796, 12.371], [1.226, 2.293, 10.506], [9.588, 5.436, 11.159]]}}, "structure_relaxed_by_dft": {"cubic_cell_side_angstrom": 13.797, "positions_angstrom": {"Ge": [[2.082, 6.808, 3.303], [3.583, 3.36, 9.986], [11.75, 6.556, 2.402], [7.293, 6.125, 4.568], [2.56, 9.272, 3.037], [3.858, 9.074, 7.608], [11.427, 2.736, 5.758], [12.016, 1.816, 13.553], [9.59, 4.118, 6.815], [2.907, 10.524, 10.918], [2.058, 1.058, 12.991], [6.571, 2.367, 5.245], [8.879, 3.739, 13.201], [7.919, 12.776, 5.327], [5.53, 13.221, 8.74], [0.896, 13.758, 2.621], [4.912, 1.839, 8.564], [0.266, 3.432, 8.07], [1.689, 13.745, 8.34], [10.644, 11.643, 7.341], [5.097, 7.633, 10.512], [10.995, 1.688, 11.142], [6.584, 4.066, 0.238], [11.61, 11.617, 12.025], [12.337, 10.485, 8.759], [9.886, 6.653, 6.934], [8.768, 12.033, 9.696], [2.789, 11.697, 0.548], [1.797, 9.099, 9.011], [13.009, 5.898, 5.792], [3.149, 5.168, 8.379], [5.273, 7.988, 13.683], [6.015, 6.162, 1.335], [5.81, 9.981, 1.268], [4.203, 5.469, 2.905], [8.324, 2.988, 8.805], [11.262, 8.788, 0.396]], "S": [[8.757, 10.403, 7.987], [6.795, 7.864, 11.986], [4.926, 11.608, 13.668], [3.435, 12.775, 9.596], [0.346, 10.036, 7.539], [12.813, 4.086, 4.495], [7.802, 6.841, 2.545], [8.227, 1.05, 6.163], [3.161, 1.494, 7.127], [11.737, 8.941, 2.538], [13.467, 11.875, 2.494], [3.027, 13.024, 2.324], [11.543, 6.612, 0.006], [10.045, 13.453, 8.587], [9.494, 10.916, 11.437], [12.613, 1.785, 7.413], [6.86, 12.812, 10.514], [8.063, 7.646, 5.973], [8.821, 1.848, 11.997], [0.45, 6.215, 1.957], [11.054, 3.855, 10.198], [7.589, 4.96, 9.851], [1.413, 12.653, 12.874], [4.908, 9.801, 9.682], [3.634, 3.305, 2.66], [11.52, 7.548, 5.568], [12.814, 5.391, 7.919], [8.374, 4.135, 4.801], [12.666, 9.787, 12.775], [1.418, 6.567, 5.55], [5.132, 5.742, 4.974], [6.618, 12.881, 3.453], [9.092, 9.213, 0.129], [4.743, 9.808, 3.299], [6.205, 3.318, 7.437], [0.904, 0.563, 4.793], [11.787, 8.508, 9.646], [12.964, 12.04, 10.258], [1.966, 9.641, 0.905]], "Sb": [[8.489, 13.251, 0.417], [5.872, 11.603, 6.643], [9.423, 8.086, 9.268], [2.291, 5.348, 13.715], [10.397, 11.875, 4.661], [2.919, 7.708, 12.101], [10.586, 3.418, 1.397], [11.328, 13.086, 0.425], [11.349, 0.77, 3.85], [5.259, 6.719, 8.03], [8.842, 1.424, 2.558], [0.555, 2.164, 1.128], [0.079, 4.653, 11.867], [4.719, 13.64, 4.997], [2.197, 3.96, 6.17], [0.484, 10.496, 4.346], [8.35, 10.707, 1.974], [4.703, 1.115, 12.982], [1.394, 6.54, 9.911], [5.621, 2.067, 1.795], [2.08, 12.433, 5.767], [4.456, 3.888, 12.403], [1.201, 2.259, 10.624], [9.546, 5.485, 11.242]]}}, "run_times": ["melt and quench on a learned NEP in LAMMPS, and an anneal on PET-MAD-S 1.6, 6 runs (100 atoms): 835 to 1,007 s each on 4 vCPUs (AMD EPYC, Intel Xeon).", "r²SCAN+rVV10 relaxation in VASP, 6 runs (100 atoms): 490 to 1,308 s each on 16 vCPUs (AMD EPYC, Intel Xeon).", "r²SCAN response to a field in VASP, 3 runs (100 atoms): 1,459 to 2,269 s each on 16 vCPUs (AMD EPYC, Intel Xeon).", "r²SCAN+rVV10 force constants in VASP, 3 runs (100 atoms): 654 to 791 s each on 16 vCPUs (AMD EPYC).", "r²SCAN+rVV10 elastic constants in VASP, 6 runs (100 atoms): 607 to 1,217 s each on 16 vCPUs (AMD EPYC, Intel Xeon).", "HSE06 levels in VASP, 4 runs (100 atoms): 124 to 231 s each on 16 vCPUs (AMD EPYC, Intel Xeon).", "r²SCAN optical spectrum in VASP, 4 runs (100 atoms): 343 to 564 s each on 16 vCPUs (AMD EPYC, Intel Xeon).", "r²SCAN response to a field in VASP, with no result: 3,456 s on 16 vCPUs (Intel Xeon)."]}